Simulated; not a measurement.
{"formula": "SrBi5O9", "space_group": "P1", "property": "Bader charges", "method": {"name": "r²SCAN+rVV10, with Bader's analysis of the density", "program": "our DFT code", "known_error": "In our tests on over 100 crystals, our DFT code's and VASP's mean charges of an element differed by 0.01 e in the median, and by about 0.3 e at most, in perchlorates, where our DFT code's match a calculation with all the electrons."}, "notes": ["Sites are numbered by element in the order of the structure's list, and are given only where an element's atoms differ by 0.05 e or more.", "A Bader charge is not an oxidation state: in a salt it's usually smaller, and in an alloy it also counts how the atoms share the space.", "Our own script averages the atoms' charges, and gives any maximum of the density on a bond between two like atoms of a non-metal or metalloid to those atoms.", "Electrons between the atoms, as in an electride, count as an atom's unless the density has a maximum there.", "The values leave out spin–orbit coupling."], "caution": "The crystal's structure or ground state is in some doubt; see the notes after the results.", "structure": {"cell": {"a": 4.01, "b": 6.848, "c": 10.253, "alpha": 68.67, "beta": 79.32, "gamma": 89.12}, "sites": [["Sr", "1a", 0, 0, 0], ["Bi", "1a", 0.2619, 0.561, 0.6375], ["Bi", "1a", 0.3793, 0.0172, 0.3161], ["Bi", "1a", 0.5051, 0.5062, 0.9607], ["Bi", "1a", 0.6658, 1.0379, 0.6505], ["Bi", "1a", 1.0003, 0.5045, 0.3151], ["O", "1a", 0.0708, 0.5998, 0.0886], ["O", "1a", 0.1377, 0.3935, 0.8586], ["O", "1a", 0.1962, 1.0276, 0.5853], ["O", "1a", 0.4422, 0.1608, 0.0956], ["O", "1a", 0.7286, 0.7825, 0.2795], ["O", "1a", 0.5698, 0.9602, 0.8663], ["O", "1a", 0.6504, 0.6882, 0.7029], ["O", "1a", 0.6802, 0.3831, 0.5758], ["O", "1a", 0.7623, 0.2184, 0.3268]], "relaxed_in": "r²SCAN+rVV10", "starting_structure": "a calculated one from the Alexandria database"}, "values": {"mean_charges_e": {"Sr": 1.64, "Bi": 1.92, "O": -1.25}, "charges_of_unlike_sites_e": {"Bi1": 1.83, "Bi2": 1.83, "Bi3": 1.94, "Bi4": 2.18, "Bi5": 1.8, "O1": -1.27, "O2": -1.24, "O3": -1.17, "O4": -1.28, "O5": -1.28, "O6": -1.27, "O7": -1.25, "O8": -1.23, "O9": -1.24}, "mean_basin_volumes_Å3": {"Sr": 17.1, "Bi": 19.9, "O": 15.6}}, "ground_state": {"method": "r²SCAN+rVV10", "program": "our DFT code", "energy_above_hull_meV_per_atom": 105, "magnetic_order": "none"}, "notes_on_the_results": {"notes": ["The remaining notes are on the crystal's structure and ground state.", "The crystal's relaxation moved far from the starting structure.", "The crystal's strongest bonds, judged by their lengths, formed layers before its relaxation, and now form a three-dimensional network.", "Started from a learned potential's guess instead, DFT relaxes the crystal into another form, with space group P1 and 16.81 Å³ per atom, which is 23 meV per atom lower, and which the energy above the hull doesn't count.", "Another structure of this formula, one from the Materials Project in space group P1 too but with its atoms arranged differently, lies 10 meV per atom below the crystal.", "The ground state's Fermi level lies about 0.9 eV above a gap of about 0.4 eV, with 1 electron between them for every 15 atoms."]}, "run_times": {"this_property": ["Our DFT code, r²SCAN+rVV10 single point with Bader charges (15 atoms, 400 k-points): 56 s on 16 vCPUs (AMD EPYC)."]}}